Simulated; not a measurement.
{"formula": "Y2FeCrO6", "space_group": "P2_1/c", "property": "band gap and magnetic moments under pressure", "method": {"name": "r²SCAN+U (U = 2.5 eV on Fe and 1 eV on Cr), from cells of slightly less and more volume with the shape and atoms relaxed, at 0 K", "program": "dft", "known_error": "In our tests of r²SCAN on nine mostly stiff crystals without moments, the gap's dE/d ln V was on average 1.0 eV from the measured one and its dE/dP 7 meV per GPa, though a soft crystal's error per GPa can be many times that, and those tests say nothing of a magnet's slopes."}, "notes": ["The remaining notes are on the crystal's structure and ground state.", "In our tests on oxides, the gap in r²SCAN with a U missed measured ones by 0.5 eV on average, and was about as often too wide as too narrow.", "r²SCAN+U can choose the wrong magnetic order, or give one to a crystal that really has none."], "caution": "Some of these results are doubtful; see the notes after them.", "values": {"gap_slope_with_pressure_meV_per_GPa": -3.5, "gap_slope_with_log_volume_eV": 0.7, "least_direct_gap_slope_with_log_volume_eV": 1.46, "log_moment_slope_with_log_volume": 0.2, "hydrostatic_bulk_modulus_GPa": 199}, "structure": {"cell": {"a": 5.266, "b": 5.569, "c": 9.229, "beta": 124.71}, "sites": [["Y", "4e", 0.2683, 0.0682, 0.7498], ["Fe", "2a", 0, 0, 0], ["Cr", "2d", 0.5, 0, 0.5], ["O", "4e", 0.1419, 0.0392, 0.2523], ["O", "4e", 0.2513, 0.6948, 0.0563], ["O", "4e", 0.3671, 0.1991, 0.057]], "relaxed_in": "r²SCAN+U (U = 2.5 eV on Fe and 1 eV on Cr)", "starting_structure": "a calculated one from the Materials Project"}, "ground_state": {"method": "r²SCAN+U", "program": "dft", "energy_above_hull_meV_per_atom": 6, "band_gap_eV": 1.94, "magnetic_order": "ferrimagnetic"}, "notes_on_the_results": {"notes": ["With 2% less and more volume (steps of 0.02 in ln V), and the shape and atoms relaxed, in the same magnetic order, the pressure changes by +4.16 and −3.82 GPa, which is a bulk modulus of 199 GPa. Each 1% of volume changes a by 0.35%, b by 0.27% and c by 0.37%, and the angles too.", "The r²SCAN+U gap changes by −16 meV when squeezed and by +12 meV when stretched, so dE/d ln V is 0.70 eV and dE/dP is −3.5 meV per GPa.", "The least direct gap changes by −31 meV when squeezed and by +27 meV when stretched, so its dE/d ln V is 1.46 eV and its dE/dP is −7.3 meV per GPa.", "The integral of the spin density's size, which is 0.77 μB per atom, changes by −0.41% when squeezed and by +0.41% when stretched, so d ln m/d ln V is 0.20. The net moment doesn't change.", "A slope of under 1 eV in the volume is within the method's error, so even its sign is unsure."]}, "run_times": {"this_property": ["r²SCAN+U relaxation in a fixed cell, 9 runs (20 atoms, 200 k-points, spin-polarised): from 20 s (1 step) to 51 s (4 steps) on 16 vCPUs, summing to 5.4 min.", "r²SCAN+U single point with band energies, 3 runs (20 atoms, 200 k-points, bands at 70 k-points, spin-polarised): 26 to 29 s each on 16 vCPUs (AMD EPYC), summing to 83 s.", "Together these used 1.8 vCPU-hours."]}}